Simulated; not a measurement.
{"formula": "La2BiSe", "space_group": "R-3m", "property": "plasma frequency and Fermi velocity", "method": {"name": "r²SCAN+rVV10", "program": "The DFT code and BoltzTraP2 26.3.1", "known_error": "In our tests on 28 metals, its plasma frequencies missed the measured ones by 13% in the median and were mostly too high, most of all in the magnets Fe and FeSn, at 1.7 and 2.6 times the measured."}, "notes": ["BoltzTraP2 interpolated the bands from 169 irreducible k-points. The sums over the Fermi surface are at 300 K, without spin–orbit coupling. The plasma frequency is Drude's, unscreened. All electrons are taken to have one mean free path λ, which isn't calculated. Correlations that make electrons heavier are left out."], "values": {"plasma_frequency_eV": 3.39, "rms_fermi_velocity_1e5_m_per_s": 5.34, "resistivity_times_mean_free_path_1e-16_ohm_m2": 23.7, "lowest_plasma_frequency_eV": 3.32, "highest_plasma_frequency_eV": 3.52, "resistivity_times_mean_free_path_along_best_axis_1e-16_ohm_m2": 21.5, "resistivity_times_mean_free_path_along_worst_axis_1e-16_ohm_m2": 25.1}, "structure": {"cell": {"a": 4.505, "c": 21.919}, "sites": [["La", "6c", 0, 0, 0.2446], ["Bi", "3a", 0, 0, 0], ["Se", "3b", 0, 0, 0.5]], "relaxed_in": "r²SCAN+rVV10", "starting_structure": "a calculated one from the Alexandria database"}, "ground_state": {"method": "r²SCAN+rVV10", "program": "dft", "energy_above_hull_meV_per_atom": 22, "magnetic_order": "none"}, "notes_on_the_results": {"notes": ["The plasma frequency is 3.32 eV in the ab plane and 3.52 along c, with a root mean square of 3.39. On their own k-mesh, these sums have 0.49 states per eV and atom at the Fermi level.", "The resistivity times λ is 25.1 × 10⁻¹⁶ Ω m² in the ab plane and 21.5 along c, with a harmonic mean of 23.7."]}, "run_times": {"this_property": ["r²SCAN+rVV10 single point with band energies, 2 runs (4 atoms, 392 k-points): 12 s (bands at 80 k-points) and 12 s (bands at 169 k-points) on 4 vCPUs (AMD EPYC).", "r²SCAN+rVV10 single point with band energies (4 atoms, 392 k-points, bands at 320 k-points): 6 s on 16 vCPUs (AMD EPYC).", "BoltzTraP2, band interpolation and Boltzmann transport, 2 runs (4 atoms, 2 bands): 4 s (80 irreducible k-points) and 4 s (169 irreducible k-points) on 4 vCPUs (AMD EPYC).", "Together these used 3.7 vCPU-minutes."]}}